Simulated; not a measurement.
{"formula": "CaNpP2", "space_group": "R-3m", "property": "band gap", "method": {"name": "HSE06, without phonons or spin–orbit coupling", "program": "dft", "known_error": "We have no test on such magnets, and in our tests on four magnetic dioxides of actinides HSE06 missed the measured gap by 0.3 eV on average."}, "notes": ["Whether the gap is direct is judged in the zone of the magnetic cell, which is twice as large as the crystal's primitive cell and folds its bands.", "HSE06 with spin–orbit coupling isn't set up here for magnets.", "Spin–orbit coupling, which is left out, splits a partly filled f shell, and may change this gap markedly.", "The remaining notes are on the crystal's structure and ground state.", "A partly filled 5f shell has several states in r²SCAN, and a calculation can end in one that is up to 0.1 eV per atom above the lowest, with another gap and another ranking of the magnetic orders. In our tests, r²SCAN's volumes for metals with moments on uranium, plutonium or americium ran from 6% too small to 15% too large.", "The ground state's moments on neptunium are the spins alone, without the orbital moments that spin–orbit coupling brings. The real moments on neptunium, and their order, may be quite different, and in many such metals they vanish.", "DFT can miss strong correlation in the 5f bands of neptunium, so the real states at the Fermi level may be quite different.", "r²SCAN can give a metal moments that are too large, or that the real one lacks, and can choose the wrong order."], "caution": "Some of these results are doubtful; see the notes after them.", "values": {"band_gap_eV": 1.13, "gap_type": "direct", "least_direct_gap_eV": 1.13, "band_gap_with_spin_orbit_eV": null}, "structure": {"cell": {"a": 4.067, "c": 20.133}, "sites": [["Ca", "3a", 0, 0, 0], ["Np", "3b", 0, 0, 0.5], ["P", "6c", 0, 0, 0.2431]], "relaxed_in": "r²SCAN", "starting_structure": "a calculated one from the Alexandria database"}, "ground_state": {"method": "r²SCAN", "program": "dft", "energy_above_hull_meV_per_atom": 7, "band_gap_eV": 0.0, "band_gap_with_spin_orbit_eV": 0.0, "magnetic_order": "antiferromagnetic", "kind_of_order_is_decided_in_this_method": false}, "notes_on_the_results": {"notes": ["HSE06's state is the lower of two that were found with the d or f orbitals filled differently, by 51 meV per atom.", "The structure was relaxed as a metal's, since r²SCAN leaves it no gap.", "The remaining notes are on the crystal's structure and ground state.", "The magnetic order is undecided, since the lowest states are too close to rank with confidence.", "Spin–orbit coupling takes the ground state's density of states at the Fermi level from 0.30 to 0.53 per eV per atom. So large a change may come from a sharp peak, and is then unreliable."]}, "run_times": {"this_property": ["HSE06 single point with band energies, 4 runs (8 atoms, 100 k-points, bands at 4 k-points, spin-polarised): 3.5 to 8.6 min each on 16 vCPUs (Intel Xeon), summing to 24 min.", "PBEsol+U single point, 3 runs (8 atoms, 16 k-points, spin-polarised): 8 to 12 s each on 4 vCPUs (Intel Xeon), summing to 29 s.", "PBEsol+U search for the lowest filling of the orbitals (8 atoms, 16 k-points, spin-polarised, light settings): 20 s on 4 vCPUs (Intel Xeon).", "Together these used 6.4 vCPU-hours."]}}